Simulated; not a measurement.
{"formula": "Na2FeGeCl6", "space_group": "P1", "property": "band gap", "method": {"name": "HSE06, without phonons or spin–orbit coupling", "program": "dft", "known_error": "In our tests on 44 magnetic insulators of 3d metals, HSE06 missed the measured gap, mostly an edge of absorption, by 0.7 eV on average, and was usually too wide."}, "notes": ["Whether the gap is direct is judged in the zone of the magnetic cell, which is twice as large as the crystal's primitive cell and folds its bands.", "Excitations within a partly filled d shell can absorb light far below this gap.", "The remaining notes are on the crystal's structure and ground state.", "r²SCAN+U can choose the wrong magnetic order, or give one to a crystal that really has none.", "With a U, an order of the d orbitals can distort a crystal far more than it really does."], "caution": "The crystal's structure or ground state is in some doubt; see the notes after the results.", "values": {"band_gap_eV": 3.68, "gap_type": "direct", "least_direct_gap_eV": 3.68, "sizes_of_the_largest_moments_within_atomic_spheres_μB": {"Fe": 3.6}}, "structure": {"cell": {"a": 6.698, "b": 6.762, "c": 7.122, "alpha": 62.04, "beta": 62.84, "gamma": 60.46}, "sites": [["Na", "1a", 0, 0, 0], ["Na", "1a", 0.4965, 0.486, 0.5224], ["Fe", "1a", 0.7898, 0.797, 0.6145], ["Ge", "1a", 0.289, 0.295, 0.1261], ["Cl", "1a", 0.0525, 0.6889, 0.8192], ["Cl", "1a", 0.1669, 0.5665, 0.34], ["Cl", "1a", 0.4331, 0.0529, 0.8227], ["Cl", "1a", 0.5768, 0.9138, 0.3441], ["Cl", "1a", 0.684, 0.4346, 0.8299], ["Cl", "1a", 0.9206, 0.1673, 0.3412]], "relaxed_in": "r²SCAN+U (U = 2.5 eV on Fe)", "starting_structure": "a calculated one from the Alexandria database"}, "ground_state": {"method": "r²SCAN+U", "program": "dft", "energy_above_hull_meV_per_atom": 50, "band_gap_eV": 3.04, "magnetic_order": "antiferromagnetic"}, "notes_on_the_results": {"notes": ["The remaining notes are on the crystal's structure and ground state.", "The crystal's relaxation began in space group R3 with 10 atoms in the primitive cell, and didn't keep that symmetry."]}, "run_times": {"this_property": ["HSE06 single point with band energies (20 atoms, 18 k-points, bands at 9 k-points, spin-polarised): 6.8 min on 16 vCPUs (Intel Xeon)."]}}